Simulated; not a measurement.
{"formula": "ZnSnAs2", "space_group": "I-42d", "property": "relaxed structure and ground state", "method": {"name": "LDA", "program": "dft", "in_general": "The crystal is relaxed with density functional theory in a plane-wave PAW code, using LDA, the local density approximation, with spin. DFT starts from a learned potential's guess (PET-MAD or PET-OMat) where that lies near the starting structure, and from the starting structure too where the guess goes far. A few collinear magnetic orders are tried wherever a moment survives, and the relaxation keeps the starting symmetry unless such an order lowers it. All this is at 0 K, for perfectly ordered crystals, without zero-point energy, spin–orbit coupling, a Hubbard U or long-range dispersion forces.", "caveats": ["Its PAW files were made for PBE, and in tests two programs' LDA formation energies typically differed by 0.01 eV per atom, and by 0.02 in oxides."]}, "structure": {"cell": {"a": 5.782, "c": 11.618}, "sites": [["Zn", "4a", 0, 0, 0], ["Sn", "4b", 0, 0, 0.5], ["As", "8d", 0.2229, 0.25, 0.125]], "relaxed_in": "LDA", "starting_structure": "a measured one from the Crystallography Open Database", "before_relaxation": {"space_group": "I-42d", "cell": {"a": 5.851, "c": 11.702}, "sites": [["Zn", "4a", 0, 0, 0], ["Sn", "4b", 0, 0, 0.5], ["As", "8d", 0.237, 0.25, 0.125]]}}, "values": {"volume_Å3_per_atom": 24.28, "density_g_per_cm3": 5.71, "formation_energy_eV_per_atom": -0.146, "band_gap_eV": 0.0, "magnetic_order": "none"}, "measured": ["Measured at an unlisted temperature: a = 5.851 Å and c = 11.702 Å (Pfister, Acta Crystallographica 16, 153, 1963; COD 2310651). The relaxed volume is 3.0% smaller. In the measured cell, the relaxed fractional coordinates put every atom within 0.09 Å of its measured place."], "notes_on_the_results": {"notes": ["Relaxed ZnSnAs₂: space group I-42d, 8 atoms in the primitive cell, 24.28 Å³ per atom, 5.71 g/cm³", "Neighbours: Zn has 4 As at 2.42 Å [ZnAs₄ tetrahedron]. Sn has 4 As at 2.60 Å [SnAs₄ tetrahedron]. As has 2 Zn at 2.42 Å and 2 Sn at 2.60 Å.", "Formation energy: −0.146 eV per atom, from hcp Zn (space group P6_3/mmc), white Sn (space group I4_1/amd; LDA puts this form 18 meV per atom lower than grey Sn) and grey As (space group R-3m).", "Magnetism: no moments survive from a start with parallel spins.", "Band gap (LDA): none, or under 0.05 eV, as the valence and conduction bands touch or nearly do. The density of states at the Fermi level, averaged over about 0.1 eV, is under 0.02 per eV per atom."]}, "run_times": {"this_calculation": ["LDA single point, 4 runs (8 atoms): from 6 s (200 k-points, light settings) to 18 s (200 k-points, spin-polarised, light settings) on 4 vCPUs (Intel Xeon), summing to 48 s.", "LDA relaxation (8 atoms, 200 k-points, 4 steps): 43 s on 4 vCPUs (Intel Xeon).", "LDA single point with band energies, 2 runs (8 atoms, 245 k-points): 11 s (bands at 3 k-points) and 34 s (bands at 105 k-points) on 4 vCPUs (Intel Xeon).", "LDA single point with band energies (8 atoms, 245 k-points, bands at 336 k-points): 28 s on 16 vCPUs (Intel Xeon).", "Together these used 17 vCPU-minutes."]}}